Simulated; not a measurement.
{"formula": "C6H4MoN6O8Zn2", "space_group": "I-42m", "property": "electric field gradients and quadrupole couplings", "method": {"name": "r²SCAN+rVV10", "program": "dft", "known_error": "In our tests on 74 crystals, 83 quadrupole couplings of various elements lay typically 10% from the measured ones, and within 25% four times in five, though small ones can be far off."}, "notes": ["The gradients are for atoms at rest. Vzz is the tensor's principal value of largest size. A coupling is the size of eQVzz/h, for the isotope's tabulated quadrupole moment Q (Stone, IAEA, INDC(NDS)-0833, 2021). A site's number counts its element's sites in the structure's order.", "Our tests had no ²H, and no ¹⁴N in a molecule. Where water or a CH₃, NH₃ or NH₄ group turns, a measured coupling is an average, and can be far smaller.", "The remaining notes are on the crystal's structure and ground state.", "The gap in r²SCAN+rVV10 is typically 20 to 30% too narrow, by our tests."], "caution": "Some of these results are doubtful; see the notes after them.", "values": {"sites": {"Zn": {"Vzz_1e21_V_per_m2": -4.57, "asymmetry": 0.7, "isotope": "67Zn", "quadrupole_coupling_size_MHz": 13.5, "highest_NQR_line_MHz": 3.75}, "Mo": {"Vzz_1e21_V_per_m2": -0.18, "asymmetry": 0.0, "isotope": "95Mo", "quadrupole_coupling_size_MHz": 0.096, "highest_NQR_line_MHz": 0.029}, "C1": {"Vzz_1e21_V_per_m2": 1.62, "asymmetry": 0.77}, "C2": {"Vzz_1e21_V_per_m2": -2.45, "asymmetry": 0.27}, "O1": {"Vzz_1e21_V_per_m2": 3.77, "asymmetry": 0.3, "isotope": "17O", "quadrupole_coupling_size_MHz": 2.33, "highest_NQR_line_MHz": 0.688}, "O2": {"Vzz_1e21_V_per_m2": -21.1, "asymmetry": 0.82, "isotope": "17O", "quadrupole_coupling_size_MHz": 13.1, "highest_NQR_line_MHz": 3.56}, "N1": {"Vzz_1e21_V_per_m2": -1.58, "asymmetry": 0.69, "Vzz_axis": "at 62° to its shortest bond (to O)", "isotope": "14N", "quadrupole_coupling_size_MHz": 0.783, "highest_NQR_line_MHz": 0.722}, "N2": {"Vzz_1e21_V_per_m2": -4.4, "asymmetry": 0.62, "Vzz_axis": "at 55° to its shortest bond (to C)", "isotope": "14N", "quadrupole_coupling_size_MHz": 2.17, "highest_NQR_line_MHz": 1.96}, "H": {"Vzz_1e21_V_per_m2": 2.86, "asymmetry": 0.09, "isotope": "2H", "quadrupole_coupling_size_MHz": 0.198, "highest_NQR_line_MHz": 0.153}}}, "structure": {"cell": {"a": 13.577, "c": 9.349}, "sites": [["Zn", "8f", 0.3052, 0, 0], ["Mo", "4d", 0, 0.5, 0.25], ["C", "8i", 0.1655, 0.1655, 0.0029], ["C", "16j", 0.1621, 0.2345, 0.7986], ["O", "16j", 0.0424, 0.4017, 0.1433], ["O", "16j", 0.0744, 0.1881, 0.2034], ["N", "8i", 0.141, 0.141, 0.1456], ["N", "16j", 0.1188, 0.2357, 0.9294], ["H", "16j", 0.1392, 0.2842, 0.7149]], "relaxed_in": "r²SCAN+rVV10", "starting_structure": "a measured one from the Crystallography Open Database"}, "ground_state": {"method": "r²SCAN+rVV10", "program": "dft", "energy_above_hull_meV_per_atom": 407, "magnetic_order": "none"}, "notes_on_the_results": {"notes": ["By Löwdin's projections, N1's p orbital along the axis of Vzz holds 1.12 electrons, and the two across it 1.08 each on average; N2's p orbital along the axis of Vzz holds 1.54 electrons, and the two across it 1.24 each on average. These counts move charge from anions to cations, so they compare only between sites with like neighbours, and to about 0.03 electron. In our tests such counts followed large changes of a gradient, but not always those of about 10%.", "Where the asymmetry is near 1, Vzz's sign and axis say little.", "The remaining notes are on the crystal's structure and ground state.", "The crystal's relaxation moved far from the starting structure.", "Its volume ends 7% smaller and its cell's c ends 7% shorter than in the measured structure from which it began."]}, "run_times": {"this_property": ["r²SCAN+rVV10 single point with electric field gradients (54 atoms, 45 k-points): 32 s on 16 vCPUs (AMD EPYC).", "r²SCAN+rVV10 single point (54 atoms, 45 k-points): 45 s on 16 vCPUs (AMD EPYC).", "Together these used 21 vCPU-minutes."]}}